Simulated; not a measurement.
{"conductor": "NiSi (MnP type)", "space_group": "Pnma", "boundary": "(301) twin boundary", "disorientation_deg": 34, "series": ["The resistance of grain boundaries in NiSi (MnP type): twins by 180° about the boundary's normal", "The resistance of the (301) twin boundary in MnP type conductors"], "method": "Landauer transmission at zero bias between two semi-infinite perfect crystals, from plane-wave PAW DFT in our DFT code, in r²SCAN, PBEsol and LAK (the meta-GGA of Lebeda, Aschebrock and Kümmel), all on one structure. The junction's potential comes from a slab of 248 atoms, with about 15 Å or more of each crystal, k-points that span 57 Å or more, Fermi–Dirac occupations at 300 K and no search for lower electronic states. Each crystal's potential comes from a bulk run of its own. The plane waves fade out smoothly around 480 eV in r²SCAN, 360 eV in PBEsol and 570 eV in LAK. The conductance per area, G, is averaged over the electrons' energies at 300 K, with the atoms at rest, and is summed over 285 inequivalent k-points in r²SCAN, which the program refined. With G₁ and G₂ the perfect crystals' ballistic conductances, the specific resistance is 1/G − (1/G₁ + 1/G₂)/2, a formula that takes the arriving electrons' directions to be randomised. 1 fΩ m² is 10⁻¹⁵ Ω m². In r²SCAN, PBEsol and LAK we left out the program's second self-consistent run, at 300 K and on refined k-points.", "structure_found_by": "The clean boundary is flat, ordered and at 0 K. 3,220 trials on interatomic potentials, ranked by the learned potential PET-MAD, proposed its forms, at the crystal's own composition. r²SCAN relaxed the best in a periodic bicrystal, whose boundaries are about 15 Å apart, and this is the lowest that ended soundly, or the simplest that ties with it. It was then set between two perfect crystals at r²SCAN's lattice, which were held at the offset of that bicrystal's grains, and r²SCAN relaxed the 21 Å between them again, in a slab with about 7 Å or more of each.", "tests": "On 15 ordered grain boundaries in 11 conductors, 25 Å of each crystal in the slab changed the resistance by at most 0.5%. Relaxing a region about 10 Å thicker around each of those boundaries changed its resistance by at most 2%. As a second code, SIESTA with TBtrans repeated 200 of our smaller ordered boundaries in PBEsol, on the same structures and by the same formula. Of those, 95 had a guest, and 183 were drawn at random. It gave no result on 2 more. Our DFT code's whole resistance differed from SIESTA's by a median 1.3%, and by at most 20%.", "lab_check": "We found no usable measurement of the resistance of a boundary or fault in such a compound. On elemental metals' clean boundaries this method missed its lab check, as in earlier studies, since real polycrystals resisted up to several times as much.", "doubts": ["Some of these results are doubtful; see the notes after them."], "results": {"r²SCAN": {"specific_resistance_fOhm_m2": 1.21, "conductance_per_fOhm_m2": 0.3636, "perfect_crystal's_ballistic_conductance_per_fOhm_m2": 0.651, "percent_of_channels_reflected": 44.1, "program's_estimate_of_the_k_sum's_error_in_the_conductance_percent": 0.7}, "PBEsol": {"specific_resistance_fOhm_m2": 1.19, "conductance_per_fOhm_m2": 0.3691, "perfect_crystal's_ballistic_conductance_per_fOhm_m2": 0.659, "percent_of_channels_reflected": 44.0, "program's_estimate_of_the_k_sum's_error_in_the_conductance_percent": 0.8}, "LAK": {"specific_resistance_fOhm_m2": 1.25, "conductance_per_fOhm_m2": 0.3564, "perfect_crystal's_ballistic_conductance_per_fOhm_m2": 0.642, "percent_of_channels_reflected": 44.5, "program's_estimate_of_the_k_sum's_error_in_the_conductance_percent": 0.8}}, "range_across_methods_as_percent_of_their_mean": 4.6, "resistivity_that_one_such_boundary_across_a_line_every_10_nm_would_add_uOhm_cm": {"r²SCAN": 12.1, "PBEsol": 11.9, "LAK": 12.5}, "copper_calculated_likewise": {"boundary": "Σ5 (210)[001] symmetric tilt boundary", "specific_resistance_fOhm_m2": {"r²SCAN": 0.142, "PBEsol": 0.14, "LAK": 0.146}, "this_boundary's_over_that": {"r²SCAN": 8.5, "PBEsol": 8.5, "LAK": 8.6}}, "the_boundary": {"about": "In r²SCAN, for the clean boundary in the periodic bicrystal. A bond joins unlike atoms within 2.94 Å. An atom is disturbed if its neighbours lie, as a root mean square, over a tenth of the shortest bond from their places in either grain.", "lattice_constants_A": [5.111, 3.345, 5.569], "energy_J_m2": 0.71, "excess_volume_A3_per_A2": 0.18, "repeat's_area_A2": 58.4, "the_boundary's_plane_is": "no mirror or glide plane", "disturbed_atoms_per_nm2": 30.8, "net_bonds_missing_per_nm2": 0.0, "shortest_distances_A": {"bicrystal": {"Ni–Ni": 2.45, "Ni–Si": 2.17, "Si–Si": 2.34}, "bulk": {"Ni–Ni": 2.64, "Ni–Si": 2.26, "Si–Si": 2.65}}}, "its_electrons": {"method": "r²SCAN", "percent_reflected_at_0.15_eV_below_the_Fermi_level_at_it_and_0.15_eV_above": [44, 44, 44], "least_and_most_Bader_charge_e": {"between_the_crystals": {"Ni": [-0.85, -0.28], "Si": [0.39, 0.62]}, "in_the_lower_crystal": {"Ni": -0.53, "Si": 0.53}}}, "structure": {"repeat_in_the_plane_A": [[3.3447, 0.0, 0.0], [0.0, 17.4711, 0.0]], "lower_crystal": {"fills_the_heights_below_A": 3.498, "vectors_A": [[3.3447, 0.0, 0.0], [0.0, 17.4711, 0.0], [0.0, 5.3253, 1.6291]], "atoms_A": [["Ni", 0.836, 17.312, 3.029], ["Ni", 2.508, 13.925, 4.583], ["Ni", 2.508, 13.828, 7.226], ["Ni", 0.836, 17.215, 5.672], ["Si", 0.836, 13.832, 2.879], ["Si", 2.508, 16.281, 4.39], ["Si", 2.508, 17.308, 7.376], ["Si", 0.836, 14.859, 5.866]]}, "atoms_between_A": [["Ni", 2.508, 3.175, 3.964], ["Ni", 0.836, 11.893, 4.056], ["Si", 2.508, 6.661, 4.117], ["Si", 0.836, 9.542, 4.234], ["Si", 2.508, 16.279, 4.392], ["Si", 0.836, 1.679, 4.5], ["Ni", 2.508, 13.929, 4.585], ["Ni", 0.836, 5.169, 4.65], ["Ni", 2.508, 8.514, 5.594], ["Ni", 0.836, 17.215, 5.674], ["Si", 2.508, 11.996, 5.757], ["Si", 0.836, 14.859, 5.878], ["Si", 2.508, 4.128, 6.009], ["Si", 0.836, 7.014, 6.133], ["Ni", 2.508, 1.768, 6.209], ["Ni", 0.836, 10.504, 6.29], ["Ni", 0.836, 5.061, 7.281], ["Ni", 2.508, 13.831, 7.249], ["Si", 2.508, 17.306, 7.389], ["Si", 0.836, 2.697, 7.485], ["Si", 2.508, 9.481, 7.652], ["Ni", 2.508, 7.113, 7.822], ["Si", 0.836, 12.342, 7.782], ["Ni", 0.836, 15.814, 7.931], ["Ni", 2.508, 1.68, 8.87], ["Si", 2.508, 5.15, 8.966], ["Ni", 0.836, 10.41, 8.957], ["Si", 0.836, 8.066, 9.1], ["Si", 2.508, 14.78, 9.302], ["Si", 0.836, 0.19, 9.422], ["Ni", 2.508, 12.432, 9.497], ["Ni", 0.836, 3.665, 9.523], ["Ni", 2.508, 7.011, 10.399], ["Ni", 0.836, 15.711, 10.569], ["Si", 2.508, 10.523, 10.689], ["Si", 0.836, 13.347, 10.798], ["Si", 2.508, 2.65, 10.921], ["Si", 0.836, 5.515, 10.965], ["Ni", 2.508, 0.277, 11.132], ["Ni", 0.836, 9.005, 11.179], ["Ni", 0.836, 3.585, 12.195], ["Ni", 2.508, 12.333, 12.218], ["Si", 2.508, 15.785, 12.28], ["Si", 0.836, 1.26, 12.405], ["Si", 2.508, 7.988, 12.423], ["Ni", 2.508, 5.589, 12.506], ["Si", 0.836, 10.826, 12.77], ["Ni", 0.836, 14.301, 12.847], ["Ni", 2.508, 0.2, 13.717], ["Ni", 0.836, 8.865, 13.813], ["Si", 2.508, 3.879, 13.945], ["Si", 0.836, 16.103, 14.273], ["Si", 2.508, 13.324, 14.316], ["Si", 2.508, 6.756, 14.408], ["Ni", 2.508, 10.905, 14.494], ["Ni", 0.836, 2.217, 14.486], ["Ni", 0.836, 7.382, 15.764], ["Si", 0.836, 11.853, 15.802], ["Ni", 0.836, 14.196, 15.801], ["Ni", 2.508, 16.264, 15.802], ["Si", 2.508, 1.107, 15.805], ["Si", 2.508, 8.984, 15.826], ["Si", 0.836, 3.975, 15.89], ["Ni", 2.508, 5.432, 16.309], ["Ni", 2.508, 10.908, 17.131], ["Ni", 0.836, 2.098, 17.169], ["Si", 2.508, 13.327, 17.298], ["Si", 0.836, 16.082, 17.345], ["Si", 0.836, 6.491, 17.738], ["Ni", 0.836, 8.866, 17.773], ["Si", 2.508, 3.599, 17.8], ["Ni", 2.508, 0.162, 17.902], ["Ni", 0.836, 14.28, 18.779], ["Si", 0.836, 10.83, 18.854], ["Ni", 2.508, 5.562, 18.966], ["Si", 2.508, 7.969, 19.077], ["Si", 0.836, 1.175, 19.25], ["Si", 2.508, 15.755, 19.339], ["Ni", 2.508, 12.324, 19.391], ["Ni", 0.836, 3.532, 19.471], ["Ni", 0.836, 8.992, 20.411], ["Ni", 2.508, 0.228, 20.514], ["Si", 0.836, 5.488, 20.636], ["Si", 2.508, 2.589, 20.731], ["Si", 0.836, 13.32, 20.827], ["Si", 2.508, 10.499, 20.919], ["Ni", 0.836, 15.678, 21.057], ["Ni", 2.508, 6.995, 21.135], ["Ni", 0.836, 3.643, 22.09], ["Ni", 2.508, 12.401, 22.126], ["Si", 0.836, 0.147, 22.22], ["Si", 2.508, 14.746, 22.329], ["Si", 0.836, 8.032, 22.474], ["Si", 2.508, 5.144, 22.626], ["Ni", 0.836, 10.383, 22.66], ["Ni", 2.508, 1.643, 22.774], ["Ni", 0.836, 15.778, 23.698], ["Ni", 2.508, 7.091, 23.775], ["Si", 0.836, 12.306, 23.847], ["Si", 2.508, 9.444, 23.955], ["Si", 0.836, 2.685, 24.134], ["Si", 2.508, 17.271, 24.244], ["Ni", 0.836, 5.044, 24.31], ["Ni", 2.508, 13.797, 24.385]], "upper_crystal": {"fills_the_heights_above_A": 24.856, "vectors_A": [[-3.3447, 0.0, 0.0], [0.0, -17.4711, 0.0], [0.0, -5.3253, 1.6291]], "atoms_A": [["Ni", 2.508, 0.159, 17.871], ["Ni", 0.836, 3.546, 19.425], ["Ni", 0.836, 3.643, 22.067], ["Ni", 2.508, 0.256, 20.513], ["Si", 2.508, 3.64, 17.72], ["Si", 0.836, 1.19, 19.231], ["Si", 0.836, 0.163, 22.218], ["Si", 2.508, 2.612, 20.707]]}}, "notes_on_the_results": {"doubts": ["In the transmission's longer slab r²SCAN leaves a force of 0.13 eV/Å on a relaxed atom."]}, "run_times": ["r²SCAN relaxation between two leads, in our DFT code (168 atoms): 240 s on 32 vCPUs (AMD EPYC).", "r²SCAN transmission in our DFT code (248 atoms): 200 s on one H100.", "PBEsol transmission in our DFT code (248 atoms): 158 s on one H100.", "LAK transmission in our DFT code (248 atoms): 235 s on one H100."]}